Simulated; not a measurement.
{"formula": "Eu2Ru2O7", "space_group": "Fd-3m", "property": "electric field gradients and quadrupole couplings", "method": {"name": "r²SCAN", "program": "dft", "known_error": "In our tests on 74 crystals, none a known magnet or with a U, 83 quadrupole couplings lay typically 10% from the measured ones, but small ones can be far off, and in four salts with nearly degenerate d orbitals Fe's Mössbauer splittings were mostly 1.6 to 3 times too large."}, "notes": ["The gradients are for atoms at rest. Vzz is the tensor's principal value of largest size. A coupling is the size of eQVzz/h, for the isotope's tabulated quadrupole moment Q (Stone, IAEA, INDC(NDS)-0833, 2021). A site's number counts its element's sites in the structure's order.", "Spin–orbit coupling is left out, which can move the gradients at and beside Eu. In our tests it moved some heavy elements' by next to nothing, and Bi's in Bi₂Se₃ by over half.", "The remaining notes are on the crystal's structure and ground state.", "r²SCAN can make the volume of a compound of divalent Eu 5% too small. It also binds trivalent Eu too weakly, by about 0.6 eV for each Eu atom beyond its usual error, in our test against measurement.", "r²SCAN can give a metal moments that are too large, or that the real one lacks, and can choose the wrong order."], "caution": "Some of these results are doubtful; see the notes after them.", "structure": {"origin_choice": 2, "cell": {"a": 10.291}, "sites": [["Eu", "16c", 0, 0, 0], ["Ru", "16d", 0.5, 0.5, 0.5], ["O", "8a", 0.125, 0.125, 0.125], ["O", "48f", 0.4211, 0.125, 0.125]], "relaxed_in": "r²SCAN", "starting_structure": "a calculated one from the Materials Project"}, "values": {"sites": {"Eu": {"Vzz_1e21_V_per_m2": null}, "Ru": {"Vzz_1e21_V_per_m2": -14.3, "asymmetry": 0.26, "isotope": "101Ru", "quadrupole_coupling_size_MHz": 159, "highest_NQR_line_MHz": 47.1}, "O1": {"Vzz_1e21_V_per_m2": 0.09, "asymmetry": 0.17, "Vzz_axis": "along ⟨110⟩", "isotope": "17O", "quadrupole_coupling_size_MHz": 0.054, "highest_NQR_line_MHz": 0.016}, "O2": {"Vzz_1e21_V_per_m2": 6.96, "asymmetry": 0.61, "Vzz_axis": "along ⟨110⟩", "isotope": "17O", "quadrupole_coupling_size_MHz": 4.31, "highest_NQR_line_MHz": 1.22}}}, "ground_state": {"method": "r²SCAN", "program": "dft", "energy_above_hull_meV_per_atom": 0, "magnetic_order": "ferrimagnetic", "kind_of_order_is_decided_in_this_method": false}, "notes_on_the_results": {"notes": ["In 10²¹ V/m², Vzz comes out as −22.2 (asymmetry 0.08) at Eu. That isn't given as a value, since the f shell isn't half full, and this calculation can't be relied on for which of its orbitals are filled.", "By Löwdin's projections, O1's p orbital along the axis of Vzz holds 1.63 electrons, and the two across it 1.63 each on average; O2's p orbital along the axis of Vzz holds 1.53 electrons, and the two across it 1.69 each on average. These counts move charge from anions to cations, so they compare only between sites with like neighbours, and to about 0.03 electron. In our tests an imbalance of under 0.2 electron followed the gradient poorly.", "The structure's symmetry would allow no gradient at O1, but the magnetic order, or a distortion too slight to be shown, breaks that symmetry.", "At Ru, a coarser mesh of k-points may change the gradient by up to a quarter, or by 0.04 × 10²¹ V/m² where it is small.", "The gradients are those of the magnetic state, whose order, uneven filling of the orbitals or slight distortion can give a site a gradient or an asymmetry that the structure's symmetry forbids. Where it makes a site's atoms differ, the largest is given. Vzz runs from +6.37 to +6.96 at O2, from −22.2 to −20.6 at Eu and from −14.3 to −7.7 at Ru. An NQR line leaves out the hyperfine field of that order, which would split it.", "The remaining notes are on the crystal's structure and ground state.", "Its Eu has a moment of about 6 μB, which marks it as trivalent, or nearly so. The real trivalent ion has no moment in its ground state, since its orbital moment, which is left out here, cancels its spin. r²SCAN also puts its one empty majority-spin 4f level at or just above the Fermi level, which closes any real gap or makes it far too narrow.", "The magnetic order is undecided, since the states that were compared may fill their orbitals differently.", "In its magnetic order, a distortion strains the crystal by up to 0.2% and shifts atoms by up to 0.04 Å, which is averaged out in the structure that is given.", "r²SCAN puts europium's filled 4f states too high, which often closes a gap, and then makes its magnetic order unreliable. In that functional the crystal's electrons nearly fill whole bands, so the real one may well be a semiconductor.", "The ground state leaves out spin–orbit coupling, which is strong on Ru, and can change or remove the moments, and with them the order and any gap."]}, "run_times": {"this_property": ["r²SCAN single point with electric field gradients, 2 runs (22 atoms, spin-polarised): 1.9 min (7×7×7 k-mesh) and 4.0 min (9×9×9 k-mesh) on 16 vCPUs (AMD EPYC).", "r²SCAN single point (22 atoms, 7×7×7 k-mesh, spin-polarised): 2.4 min on 16 vCPUs (AMD EPYC).", "Together these used 2.2 vCPU-hours."]}}